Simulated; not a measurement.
{"formula": "TaNbV2O6", "space_group": "R3", "property": "electric field gradients and quadrupole couplings", "method": {"name": "r²SCAN+U (U = 1 eV on V)", "program": "dft", "known_error": "In our tests on 74 crystals, none a known magnet or with a U, 83 quadrupole couplings lay typically 10% from the measured ones, but small ones can be far off, and in four salts with nearly degenerate d orbitals Fe's Mössbauer splittings were mostly 1.6 to 3 times too large."}, "notes": ["The gradients are for atoms at rest. Vzz is the tensor's principal value of largest size. A coupling is the size of eQVzz/h, for the isotope's tabulated quadrupole moment Q (Stone, IAEA, INDC(NDS)-0833, 2021). A site's number counts its element's sites in the structure's order.", "Spin–orbit coupling is left out, which can move the gradients at and beside Ta. In our tests it moved some heavy elements' by next to nothing, and Bi's in Bi₂Se₃ by over half.", "The remaining notes are on the crystal's structure and ground state.", "r²SCAN+U can choose the wrong magnetic order, or give one to a crystal that really has none."], "caution": "The crystal's structure or ground state is in some doubt; see the notes after the results.", "structure": {"cell": {"a": 5.176, "c": 14.615}, "sites": [["Ta", "3a", 0, 0, 0], ["Nb", "3a", 0, 0, 0.4988], ["V", "3a", 0, 0, 0.3107], ["V", "3a", 0, 0, 0.8094], ["O", "9b", 0.0199, 0.3349, 0.069], ["O", "9b", 0.0344, 0.6759, 0.5749]], "relaxed_in": "r²SCAN+U (U = 1 eV on V)", "starting_structure": "a calculated one from the Alexandria database"}, "values": {"sites": {"Ta": {"Vzz_1e21_V_per_m2": -8.6, "asymmetry": 0.19, "isotope": "181Ta", "quadrupole_coupling_size_MHz": 659, "highest_NQR_line_MHz": 141}, "Nb": {"Vzz_1e21_V_per_m2": -8.5, "asymmetry": 0.28, "Vzz_axis": "towards a neighbouring O", "isotope": "93Nb", "quadrupole_coupling_size_MHz": 65.8, "highest_NQR_line_MHz": 10.9}, "V1": {"Vzz_1e21_V_per_m2": 0.52, "asymmetry": 0.19, "isotope": "51V", "quadrupole_coupling_size_MHz": 0.654, "highest_NQR_line_MHz": 0.14}, "V2": {"Vzz_1e21_V_per_m2": -0.51, "asymmetry": 0.23, "isotope": "51V", "quadrupole_coupling_size_MHz": 0.646, "highest_NQR_line_MHz": 0.138}, "O1": {"Vzz_1e21_V_per_m2": -2.9, "asymmetry": 0.61, "isotope": "17O", "quadrupole_coupling_size_MHz": 1.8, "highest_NQR_line_MHz": 0.507}, "O2": {"Vzz_1e21_V_per_m2": -3.84, "asymmetry": 0.36, "isotope": "17O", "quadrupole_coupling_size_MHz": 2.38, "highest_NQR_line_MHz": 0.696}}}, "ground_state": {"method": "r²SCAN+U", "program": "dft", "energy_above_hull_meV_per_atom": 92, "magnetic_order": "antiferromagnetic"}, "notes_on_the_results": {"notes": ["By Löwdin's projections, Nb's d orbitals hold 3.52 electrons, and dxy + dx²−y² − (dxz + dyz)/2 − dz² is −0.55, with z along the axis of Vzz. These counts move charge from anions to cations, so they compare only between sites with like neighbours, and to about 0.03 electron. A positive imbalance makes Vzz more positive, but uneven p orbitals, which aren't counted, often outweigh it.", "The gradients are those of the magnetic state, whose order, uneven filling of the orbitals or slight distortion can give a site a gradient or an asymmetry that the structure's symmetry forbids. Where it makes a site's atoms differ, the largest is given. Vzz runs from −2.90 to −2.53 at O1 and from −3.84 to −2.48 at O2. An NQR line leaves out the hyperfine field of that order, which would split it.", "The remaining notes are on the crystal's structure and ground state.", "In its magnetic order, a distortion strains the crystal by up to 1.5% and shifts atoms by up to 0.05 Å, which is averaged out in the structure that is given.", "The electrons with a U may settle in several states, and this is the lowest that a search found in this cell.", "The crystal has moments on Nb, which has no U, and in our tests on such compounds the gap in r²SCAN+U was typically a third of HSE06's."]}, "run_times": {"this_property": ["r²SCAN+U single point with electric field gradients (20 atoms, 256 k-points, spin-polarised): 68 s on 16 vCPUs (AMD EPYC).", "r²SCAN+U single point (20 atoms, 256 k-points, spin-polarised): 81 s on 16 vCPUs (AMD EPYC).", "Together these used 40 vCPU-minutes."]}}